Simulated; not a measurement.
{"formula": "Sc2NiSi", "space_group": "Amm2", "property": "relaxed structure and formation energy", "method": {"name": "r²SCAN", "program": "dft", "known_error": "On alloys and other crystals with few anions or none in our tests, it missed measured formation enthalpies by 0.05 eV per atom and volumes by 1.5% on average. Its competing phases and elements may have used any of our builds. Put on one zero, their energies agreed within 0.13 meV per atom in nine of ten, but about one magnetic run in fifty ended in another state."}, "notes": ["A learned potential took the relaxation's first steps, and DFT finished it. No distortion of lower symmetry was looked for, except any that an order of spins or orbitals brings, so the crystal may be unstable against one.", "The hull is built from a list of measured and predicted phases of these elements, in the same method. Most of those were relaxed by a learned potential and then loosely by DFT, which in a few left the potential's cell as it was.", "In our tests the cohesive energies of 22 transition metals missed by 0.4 eV per atom on average, and a compound carries its elements' errors in proportion.", "The states at the Fermi level are averaged over about 0.1 eV.", "A label such as Sc1 counts that element's sites, in the structure's order.", "The formation energy is relative to hcp Sc (ferromagnetic in r²SCAN, unlike the real metal; the moments lower that metal by about 40 meV per Sc atom), ferromagnetic fcc Ni and diamond Si."], "caution": "Some of these results are doubtful; see the notes after them.", "structure": {"cell": {"a": 3.969, "b": 3.513, "c": 10.01}, "sites": [["Sc", "2a", 0, 0, 0], ["Sc", "2b", 0.5, 0, 0.2878], ["Ni", "2a", 0, 0, 0.7117], ["Si", "2b", 0.5, 0, 0.5739]], "relaxed_in": "r²SCAN", "before_relaxation": {"source": "a calculated one from the Alexandria database", "space_group": "Amm2", "cell": {"a": 3.976, "b": 3.537, "c": 10.022}, "sites": [["Sc", "2a", 0, 0, 0], ["Sc", "2b", 0.5, 0, 0.2883], ["Ni", "2a", 0, 0, 0.7135], ["Si", "2b", 0.5, 0, 0.5729]]}}, "values": {"formation_energy_eV_per_atom": -0.684, "energy_above_hull_meV_per_atom": 55, "cohesive_energy_eV_per_atom": 5.03, "band_gap_eV": 0.0, "states_at_fermi_level_per_eV_per_atom": 0.52, "unenhanced_sommerfeld_coefficient_mJ_per_K2_per_mol_of_atoms": 1.23, "density_g_per_cm3": 4.2, "volume_Å3_per_atom": 17.45, "magnetic_order": "none", "dimensions_of_bonding": 3, "is_polar": true, "nearest_neighbours_Å": {"Ni–Si": 2.42, "Sc–Ni": 2.75, "Sc–Si": 2.75}, "neighbours": {"Sc1": "4 Si at 2.75 Å, 3 Ni (2 at 2.75 and 1 at 2.89 Å) and 8 Sc (4 at 3.40, 2 at 3.50 and 2 at 3.51 Å)", "Sc2": "4 Ni at 2.76 Å, 3 Si (2 at 2.77 and 1 at 2.86 Å) and 8 Sc (4 at 3.40, 2 at 3.50 and 2 at 3.51 Å)", "Ni": "2 Si at 2.42 Å (110° apart) and 7 Sc (2 at 2.75, 4 at 2.76 and 1 at 2.89 Å)", "Si": "2 Ni at 2.42 Å (110° apart) and 7 Sc (4 at 2.75, 2 at 2.77 and 1 at 2.86 Å)"}, "shortest_distances_of_other_pairs_Å": {"Ni–Ni": 3.51, "Si–Si": 3.51}, "lowest_mixture_of_other_formulas": [{"formula": "Sc5Si3", "space_group": "P6_3/mcm", "share_of_atoms": 0.5, "formation_energy_eV_per_atom": -0.81, "structure_is_from": "the Materials Project"}, {"formula": "Sc2Ni3Si", "space_group": "P6_3/mmc", "share_of_atoms": 0.375, "formation_energy_eV_per_atom": -0.735, "structure_is_by_analogy": true}, {"formula": "ScNi", "space_group": "Pm-3m", "share_of_atoms": 0.125, "formation_energy_eV_per_atom": -0.466, "structure_is_from": "the Materials Project"}], "energy_above_that_mixture_meV_per_atom": 55}, "notes_on_the_results": {"notes": ["Another structure of this formula, one from Alexandria in space group P2_1/m, lies 21 meV per atom below the crystal. That structure has a formation energy of −0.705 eV per atom and 17.5 Å³ per atom, and is listed with 8 atoms in its primitive cell. On its own mesh of k-points, that structure's gap is zero in r²SCAN.", "No lower state came from starting with parallel or opposed spins."]}, "run_times": {"relaxation_and_ground_state": ["The learned potential PET-OMat, first guess at the structure, which DFT may not use (4 atoms): 7 s on 4 vCPUs (Intel Xeon).", "r²SCAN single point, 9 runs: from 6 s (4 atoms, 480 k-points, light settings) to 22 s (8 atoms, 240 k-points, spin-polarised, light settings) on 4 vCPUs (AMD EPYC), summing to 1.7 min.", "r²SCAN single point, 2 runs (8 atoms, 270 k-points, spin-polarised, light settings): 9 to 10 s each on 16 vCPUs (AMD EPYC).", "r²SCAN relaxation (4 atoms, 576 k-points, 5 steps): 17 s on 4 vCPUs (AMD EPYC).", "r²SCAN relaxation (4 atoms, 3,300 k-points, 6 steps): 25 s on 16 vCPUs (Intel Xeon).", "r²SCAN single point with band energies (4 atoms, 648 k-points, bands at 491 k-points): 14 s on 4 vCPUs (AMD EPYC).", "Together these used 21 vCPU-minutes."]}}